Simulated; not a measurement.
{"formula": "Sr2Hf7O16", "space_group": "R-3", "property": "dielectric response", "method": {"name": "r²SCAN perturbation theory, at 0 K", "program": "dft", "known_error": "In our tests against measurements, in r²SCAN, electronic permittivities under 5, in transition metals' compounds, were typically 10% off (4 crystals), and static ones under 20 were 4% off (85, mostly measured at room temperature)."}, "notes": ["The indices and the reflectance, at normal incidence, hold well below the gap and above the vibrations, and the polarisability is by Clausius and Mossotti's relation. A single permittivity is a mean over directions, and the single index and the reflectance follow from the mean electronic permittivity. The principal indices are listed lowest first, and the birefringence is their spread.", "Tensors have x along a and y in the plane of a and b, and a Born tensor is that of the atom at its site's listed position, with a row for each direction of the field. An element's sites are numbered in the structure's order.", "The listed frequencies are harmonic, at Γ and transverse, with each degenerate set given once. Stability away from Γ wasn't calculated.", "The values leave out spin–orbit coupling.", "The remaining notes are on the crystal's structure and ground state.", "The gap in r²SCAN is typically 20 to 30% too narrow, by our tests."], "values": {"static_permittivity": 17.9, "electronic_permittivity": 4.23, "ionic_permittivity": 13.7, "refractive_index": 2.06, "principal_refractive_indices": [2.049, 2.049, 2.075], "birefringence": 0.025, "reflectance_below_the_gap": 0.12, "electronic_polarisability_Å3_per_formula_unit": 38.8, "static_permittivity_tensor": [[17.7, 0, 0], [0, 17.7, 0], [0, 0, 18.4]], "electronic_permittivity_tensor": [[4.2, 0, 0], [0, 4.2, 0], [0, 0, 4.3]], "born_charges_e": [{"site": "Sr", "mean": 2.52, "tensor": [[2.35, 0, 0], [0, 2.35, 0], [0, 0, 2.84]]}, {"site": "Hf1", "mean": 5.67, "tensor": [[5.51, -0.03, 0], [0.03, 5.51, 0], [0, 0, 5.99]]}, {"site": "Hf2", "mean": 5.05, "tensor": [[5.3, 0.65, 0.22], [0.65, 4.79, -0.29], [0.11, -0.25, 5.06]]}, {"site": "O1", "mean": -2.65, "tensor": [[-3.15, 0.16, 0], [-0.16, -3.15, 0], [0, 0, -1.65]]}, {"site": "O2", "mean": -2.51, "tensor": [[-2.93, -0.17, 0], [0.17, -2.93, 0], [0, 0, -1.67]]}, {"site": "O3", "mean": -2.62, "tensor": [[-1.88, 0.39, -0.55], [0.38, -2.39, 0.92], [-0.58, 0.97, -3.6]]}, {"site": "O4", "mean": -2.49, "tensor": [[-2.88, -0.31, 0.13], [-0.32, -2.3, -0.02], [-0.03, 0.02, -2.3]]}], "infrared_active_frequencies_cm-1": [97, 102, 120, 154, 162, 194, 201, 207, 253, 267, 296, 301, 329, 332, 374, 395, 446, 451, 473, 525, 562, 602, 641, 720], "permittivity_that_each_adds": [0.08, 0.34, 0.15, 0.0, 0.05, 0.66, 0.8, 0.28, 0.0, 2.49, 0.08, 3.71, 0.52, 2.62, 0.67, 0.35, 0.05, 0.23, 0.19, 0.01, 0.07, 0.2, 0.1, 0.01], "other_optical_frequencies_cm-1": [97, 126, 128, 140, 167, 177, 184, 211, 224, 273, 304, 313, 377, 388, 389, 399, 477, 485, 495, 578, 597, 609, 737, 788], "highest_polar_longitudinal_frequency_cm-1": 729}, "structure": {"cell": {"a": 6.376, "c": 26.664}, "sites": [["Sr", "6c", 0, 0, 0.3337], ["Hf", "3a", 0, 0, 0], ["Hf", "18f", 0.0022, 0.3703, 0.8848], ["O", "6c", 0, 0, 0.2362], ["O", "6c", 0, 0, 0.4296], ["O", "18f", 0.0053, 0.2785, 0.9574], ["O", "18f", 0.0129, 0.2864, 0.1367]], "relaxed_in": "r²SCAN", "starting_structure": "a calculated one from the Materials Project"}, "ground_state": {"method": "r²SCAN", "program": "dft", "energy_above_hull_meV_per_atom": 4, "magnetic_order": "none"}, "notes_on_the_results": {"notes": ["Of the 13.7 that the ions add to the mean permittivity, 3.71 comes from the vibration at 301 cm⁻¹ (kinetic energy 82% O and 17% Hf), 2.62 from that at 332 cm⁻¹ (79% O and 21% Hf) and 2.49 from that at 267 cm⁻¹ (84% O and 16% Hf). The lowest vibration that adds 0.1 or more is at 102 cm⁻¹ (83% Hf and 10% Sr), and adds 0.34. The polar vibrations' mean frequency, weighted by what each adds and taken over inverse squares, is 257 cm⁻¹.", "The lowest optical vibration's kinetic energy is 49% Hf and 43% Sr, and the highest one's 98% O.", "The structure's symmetry forbids piezoelectricity."]}, "run_times": {"this_property": ["r²SCAN DFPT Γ-point phonons, permittivity and Born charges with their ground state (25 atoms, 32 k-points, further k-points of its own for the field's response): 49 s on 16 vCPUs (AMD EPYC)."]}}